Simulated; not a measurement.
{"formula": "Li3LaPu2S6", "space_group": "C2/m", "property": "effective masses", "method": {"name": "r²SCAN without spin–orbit coupling or phonons, as the bare bands' conductivity masses, averaged over each edge's carriers at 300 K", "program": "The DFT code and BoltzTraP2 26.3.1"}, "notes": ["A carrier's mass is the harmonic mean over directions.", "The distance to the next band is the least at one k-point, among the states within 0.1 eV of the edge.", "The moments are held in their order, which a real crystal may have lost at 300 K. Another order, even of nearly the same energy, can halve or double a heavy mass.", "Values are capped at 50 mₑ. A heavier mass is only rough, and the interpolation's noise can make it far too light.", "The magnetic cell is 4 times as large as the crystal's primitive cell. That folds the bands, so the next band can be the same one, brought from another wavevector.", "In reality an actinide's 5f bands are much changed by spin–orbit coupling and by correlation, which are left out, so the figures for any edge that is made of them are only a rough guide.", "The remaining notes are on the crystal's structure and ground state.", "A partly filled 5f shell has several states in r²SCAN, and a calculation can end in one that is up to 0.1 eV per atom above the lowest, with another gap and another ranking of the magnetic orders.", "r²SCAN puts the filled 5f levels of plutonium too high and the empty ones too low, so the real gap may be much wider than r²SCAN's.", "With spin–orbit coupling a gap in r²SCAN is usually too narrow, so it needn't be nearer the real one than the gap without.", "r²SCAN can choose the wrong magnetic order, or give one to a crystal that really has none."], "caution": "Some of these results are doubtful; see the notes after them.", "structure": {"cell": {"a": 7.04, "b": 12.237, "c": 6.587, "beta": 110.48}, "sites": [["Li", "2a", 0, 0, 0], ["Li", "4g", 0, 0.3233, 0], ["La", "2d", 0, 0.5, 0.5], ["Pu", "4h", 0, 0.166, 0.5], ["S", "4i", 0.2411, 0, 0.7542], ["S", "8j", 0.2464, 0.1709, 0.2469]], "relaxed_in": "r²SCAN", "starting_structure": "a calculated one from the Alexandria database"}, "values": {"electron_mass_mₑ": 29, "electron_masses_by_direction_mₑ": {"along b": 12, "at 12° from the normal to the ab plane": "over 50", "at 12° from a": "over 50"}, "electron_density_of_states_mass_mₑ": 17, "effective_density_of_conduction_states_at_300_K_per_cm3": 1.7e+21, "distance_to_the_next_conduction_band_of_its_spin_eV": 0.0, "hole_mass_mₑ": "over 50", "hole_masses_by_direction_mₑ": {"along b": "over 50", "at 11° from the normal to the ab plane": "over 50", "at 11° from a": "over 50"}, "hole_density_of_states_mass_mₑ": 21, "effective_density_of_valence_states_at_300_K_per_cm3": 2.4e+21, "distance_to_the_next_valence_band_of_its_spin_eV": 0.0}, "ground_state": {"method": "r²SCAN", "program": "dft", "energy_above_hull_meV_per_atom": 30, "magnetic_order": "antiferromagnetic"}, "notes_on_the_results": {"notes": ["Electrons: 12.3 mₑ along b, 55 at 12° from the normal to the ab plane and 180 at 12° from a, with a harmonic mean of 28.6. Their density-of-states mass, with all bands and valleys, is 16.5 mₑ. At the edge's own wavevector, the next band of its spin lies 0.03 eV higher. Among the states within 0.1 eV of the edge, that vertical distance falls to zero.", "Holes: 54 mₑ along b, 120 at 11° from the normal to the ab plane and over 2300 at 11° from a, with a harmonic mean of 110. Their density-of-states mass, with all bands and valleys, is 21.0 mₑ. At the edge's own wavevector, the next band of its spin lies 0.02 eV lower. Among the states within 0.1 eV of the edge, that vertical distance falls to zero.", "HSE06 puts a band edge in another valley, so the masses may differ from these.", "The gap of these bands, 0.89 eV, is well under HSE06's, 2.45, so their edges may be other states than the real ones, or have other shapes.", "The remaining notes are on the crystal's structure and ground state.", "The ground state's moments on plutonium are the spins alone, without the orbital moments that spin–orbit coupling brings. The real moments on plutonium, and their order, may be quite different, or they may vanish.", "In its magnetic order, a distortion shifts atoms by up to 0.01 Å, which is averaged out in the structure that is given.", "The ground state's band edges weren't searched for again with spin–orbit coupling, so its gap with that may be too wide."], "on_the_method": {"known_error": "We have no test on magnets or on bands as narrow as its electrons' and holes', whose masses depend strongly on the functional, and whose real carriers often hop as small polarons."}}, "run_times": {"this_property": ["r²SCAN single point with band energies, 8 runs (48 atoms, 48 k-points, spin-polarised): from 3.4 min (bands at 18 k-points) to 31 min (bands at 160 k-points) on 16 vCPUs, summing to 1.9 h.", "BoltzTraP2, band interpolation and Boltzmann transport (48 atoms, 42 bands, 142 irreducible k-points): 6 s on 4 vCPUs (AMD EPYC).", "Together these used 31 vCPU-hours."]}}